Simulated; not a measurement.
{"step": "HN(CH3)2* → CH3NHCH2* + H*", "face": "CoAl(110)", "about": "Part of a network of reactions for the thermal atomic layer deposition of CoAl on itself. The slab was cut from the crystal at rev-vdW-DF2's lattice (a = 2.839 Å), and is 6.2 Å thick, with its lowest 50% of atoms held and Al and Co outermost. It's the face that NiAl and RhAl have lowest in rev-vdW-DF2, and its surface energy is 5% above that of CoAl's own lowest, (210), at the middle of the film's range of chemical potentials. In rev-vdW-DF2's tests of this slab with Cl, CO and an adatom, a finer k-mesh than the energies' moved an energy of adsorption by up to 0.02 eV (0.8%), a wider cell (where the site was the same) by 0.006 eV (0.3%), and more held layers by 0.04 eV (1.9%), where the percentages are of those energies' mean size. The clean slab has no moment in rev-vdW-DF2, but r²SCAN+rVV10 has a magnetic state that is 41 meV an atom lower, which isn't used.", "method": "Plane-wave PAW DFT in our DFT code. rev-vdW-DF2 made the structures and vibrations, from starts that learned potentials proposed, and r²SCAN+rVV10, optB88-vdW and RPBE are single points on those structures. optB88-vdW is close kin to rev-vdW-DF2, so their agreement shows little, and RPBE has no dispersion, so it binds large fragments too weakly. A star marks what is adsorbed. Each fragment is alone in its cell on a clean face, where a film that grows is crowded and rough. Energies are electronic, with no zero-point energy unless they say so. The slab is Al32Co32, with its lowest 32 atoms held, in a cell of 0.91 nm² by 22.5 Å, with a dipole correction. Its k-mesh is 2×2 shifted for structures and 3×3 shifted for energies, which are extrapolated from a Gaussian smearing of 0.2 eV. Each energy had a search for lower electronic states. rev-vdW-DF2's also tested for a magnet, and the other methods have spin only where it found one. Wavenumbers are with the slab held still, so by the reduced mass the stretch of a bond to one of its atoms is too low, by up to about half where that atom is much the lighter. Reactants and products are each at their lowest found, and apart, from runs that aren't among those timed here. Free molecules and solids were relaxed in rev-vdW-DF2 too, in cells and meshes of their own, and each method has one cutoff for them and the slab. Atoms count as bonded within 1.22 times the sum of their covalent radii plus 0.1 Å, and hollows of different stacking aren't told apart.", "search": "The learned potential PET-MAD began 18 scans and 40 guesses with the bonds half made, and refined the lowest, which it also tried at 24 other places. Another learned potential climbed from 32 copies of the lowest tops. DFT tried 3 of the lowest paths, and a lower one may exist. Moves between sites and conformers are taken to be faster than the step. One calculator jumped between all these structures, which is the likely cause of any warning on its trajectory's energy.", "known_errors": ["Against 15 barriers of small molecules on Ru, Rh, Ir and NiAl, derived from measurements (three are those of functionals that match molecular beams, one of them RPBE), the mean absolute error was 0.41 eV (46% of the mean size) in rev-vdW-DF2, 0.50 (55%) in r²SCAN+rVV10, 0.35 (39%) in optB88-vdW and 0.16 (18%) in RPBE. On average rev-vdW-DF2 put the 7 from the gas 0.56 eV (77%) too low, the 5 splittings on the surface 0.29 eV (31%) too low and the 3 recombinations 0.28 eV (22%) too high. In rev-vdW-DF2, 29 differences between them of over 0.2 eV (0.87 on average) were 58% off, and 86% had the right sign. So rev-vdW-DF2 missed our pass mark (0.2 eV and 25%, with differences under 50% off and 85% right in sign). RPBE met it. Trends between faces are barely tested. No measured case had a halogen, a precursor or a large ligand, or was on Mo or a silicide.", "A random 162 steps were searched again on PET-MAD alone, about three times as hard and from another seed. In rev-vdW-DF2 its top was over 0.1 eV lower (about 14% of a typical barrier) in 24, and that much higher in 11. Only 10 of the lower ones were converged saddles that lead to the products, and those were at most 0.5 eV lower.", "As a test of the program alone, VASP made r²SCAN+rVV10 single points on the same structures for 1099 steps of smaller fragments without spin. Its barriers differed from our DFT code's by a mean 0.004 eV (0.6% of their mean size), and by at most 0.03."], "outcome": "The top is a saddle that was converged on DFT's forces, with a negative curvature along its mode. DFT relaxations from its two sides gave the structures before and after it. Those could stop at 0.05 eV/Å, so either may be a shelf and no true minimum.", "top_above_the_reactants_eV": {"rev-vdW-DF2": 0.65, "r²SCAN+rVV10": 0.61, "optB88-vdW": 0.76, "RPBE": 0.82, "range": "0.21 eV, 30% of their mean size (0.15 eV without RPBE)"}, "top_above_the_free_molecule_eV": {"rev-vdW-DF2": -0.44, "r²SCAN+rVV10": -0.68, "optB88-vdW": -0.34, "RPBE": 0.55, "range": "1.23 eV, 245% of their mean size (0.34 eV without RPBE)", "signs": "differ, but only by RPBE's"}, "reaction_energy_eV": {"rev-vdW-DF2": -0.37, "r²SCAN+rVV10": -0.42, "optB88-vdW": -0.24, "RPBE": -0.14, "range": "0.28 eV, 96% of their mean size (0.18 eV without RPBE)", "signs": "agree"}, "rates": {"about": "By transition-state theory, at kT/h over the highest in free energy of the top and the two sides, with no tunnelling, diffusion or count of equivalent paths. Where two fragments meet, a constant is per site, and is to be multiplied by both coverages. The adsorbate's atoms vibrate harmonically on a rigid slab, with imaginary modes and those under 50 cm⁻¹ raised to that, which understates the entropy of what is loosely bound.", "°C": [200, 300, 400], "forward": {"rev-vdW-DF2_zero_point_change_to_the_top_eV": -0.16, "rev-vdW-DF2_prefactor_over_the_top_at_300_°C_per_s": "3.2e+12", "log10_rate_constant_per_s": {"rev-vdW-DF2": [7.2, 8.2, 8.9], "r²SCAN+rVV10": [7.6, 8.5, 9.2], "optB88-vdW": [6.0, 7.2, 8.0], "RPBE": [5.4, 6.7, 7.6], "range": [2.2, 1.8, 1.6], "range_without_RPBE": [1.6, 1.3, 1.2]}}, "backward": {"rev-vdW-DF2_zero_point_change_to_the_top_eV": 0.05, "rev-vdW-DF2_prefactor_over_the_top_at_300_°C_per_s": "1.3e+13", "log10_rate_constant_per_s": {"rev-vdW-DF2": [1.7, 3.7, 5.1], "r²SCAN+rVV10": [1.5, 3.5, 5.0], "optB88-vdW": [1.9, 3.9, 5.3], "RPBE": [2.3, 4.2, 5.6], "range": [0.8, 0.7, 0.6], "range_without_RPBE": [0.4, 0.4, 0.3]}}, "from_the_gas": {"about": "Of an ideal gas that is trapped at every collision, and then either leaves or takes this step, on 15 sites a nm².", "collisions_per_site_and_s_at_10_Pa": [12000.0, 11000.0, 10000.0], "log10_chance_per_collision": {"rev-vdW-DF2": [-0.1, -0.4, -0.8], "r²SCAN+rVV10": [0.0, 0.0, 0.0], "optB88-vdW": [-0.6, -1.2, -1.6], "RPBE": [-10.0, -9.0, -8.2], "range": [10.0, 9.0, 8.2], "range_without_RPBE": [0.6, 1.2, 1.6]}}}, "in_rev-vdW-DF2": {"apart": {"HN(CH3)2*": "N to 1 Co", "CH3NHCH2*": "C to 1 Al and 2 Co; H to 1 Co; N to 1 Al", "H*": "H to 2 Co"}, "along_the_path": {"before": {"eV_against_the_top_on_the_structures_mesh": -0.67, "parting_C1–H3_Å": 1.1, "bonded": "N to 1 Co"}, "top": {"eV_against_the_top_on_the_structures_mesh": 0.0, "parting_C1–H3_Å": 1.51, "bonded": "C to 1 Co; H to 1 Co; N to 1 Co"}, "after": {"eV_against_the_top_on_the_structures_mesh": -0.88, "parting_C1–H3_Å": 2.58, "bonded": "C to 1 Co; H to 1 Al and 2 Co; N to 1 Co"}}, "at_the_top": {"bonds_to_the_slab_Å": {"C1–Co(s)": [2.14], "H3–Co(s)": [1.5], "N5–Co(s)": [2.05]}, "own_bonds_Å": {"C1–N5": 1.49, "N5–C7": 1.49}, "bader_charge_e": -0.18, "bader_charges_e": {"C1": 0.12, "N5": -0.95, "C7": 0.28}, "work_function_eV": {"clean": 5.0, "with_it": 3.9}, "d_band_centre_of_the_bonded_atoms_when_clean_eV": -0.72, "largest_move_of_a_slab_atom_Å": 0.21, "wavenumbers_cm-1": "847i 84 122 144 225 265 275 342 372 554 772 868 980 1006 1050 1126 1205 1246 1387 1394 1426 1436 1441 1995 2876 2917 2968 2997 3028 3293", "structure_Å": "C1 0.00 0.00 2.01; H2 0.80 -0.73 2.20; H3 -1.29 -0.34 1.30; H4 -0.66 -0.06 2.90; N5 0.60 1.36 1.94; H6 -0.14 2.04 2.16; C7 1.66 1.55 2.97; H8 2.02 2.59 2.91; H9 1.27 1.33 3.98; H10 2.50 0.88 2.75; Co(s) -0.56 -0.45 -0.01; Co(s) 1.01 1.73 -0.03"}}, "notes": ["No barrier was sought between the gas and its adsorbed state."], "run_times": ["a search for a fragment's poses with the learned potential PET-MAD (74 atoms): 517 s on 16 vCPUs (AMD EPYC).", "a search for a step's saddles with the learned potential PET-MAD (74 atoms): 1,346 s on 16 vCPUs (AMD EPYC).", "rev-vdW-DF2 search for a saddle and its ends in our DFT code, with the learned potential PET-MAD choosing the steps (74 atoms): 1,014 s on 16 vCPUs (AMD EPYC).", "rev-vdW-DF2 relaxation of a slab in our DFT code (64 atoms): 17 s on 16 vCPUs (AMD EPYC).", "rev-vdW-DF2 single point on a slab in our DFT code, with a search for lower electronic states, 3 runs (64 to 74 atoms): 11 to 385 s each on 16 vCPUs (AMD EPYC).", "r²SCAN+rVV10 single point on a slab in our DFT code, with a search for lower electronic states, 2 runs (64 to 74 atoms): 62 to 129 s each on 16 vCPUs (AMD EPYC).", "optB88-vdW single point on a slab in our DFT code, with a search for lower electronic states, 2 runs (64 to 74 atoms): 23 to 47 s each on 16 vCPUs (AMD EPYC).", "RPBE single point on a slab in our DFT code, with a search for lower electronic states, 2 runs (64 to 74 atoms): 15 to 33 s each on 16 vCPUs (AMD EPYC).", "searches for saddles and their ends with a learned potential, and not DFT (74 atoms): 5 s on one shared H100.", "rev-vdW-DF2 force constants of an adsorbate by finite differences in our DFT code, 2 runs (74 atoms): 419 to 490 s each on 16 vCPUs (AMD EPYC)."]}